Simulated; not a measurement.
{"formula": "Sr2RhZn3Ge4", "space_group": "P-4m2", "property": "plasma frequency and Fermi velocity", "method": {"name": "r²SCAN", "program": "The DFT code and BoltzTraP2 26.3.1", "known_error": "In our tests on 28 metals, its plasma frequencies missed the measured ones by 13% in the median and were mostly too high, most of all in the magnets Fe and FeSn, at 1.7 and 2.6 times the measured."}, "notes": ["BoltzTraP2 interpolated the bands from 1650 irreducible k-points. The sums over the Fermi surface are at 300 K, without spin–orbit coupling. The plasma frequency is Drude's, unscreened. All electrons are taken to have one mean free path λ, which isn't calculated. Correlations that make electrons heavier are left out."], "values": {"plasma_frequency_eV": 5.12, "rms_fermi_velocity_1e5_m_per_s": 6.8, "resistivity_times_mean_free_path_1e-16_ohm_m2": 13.9, "lowest_plasma_frequency_eV": 3.08, "highest_plasma_frequency_eV": 5.89, "resistivity_times_mean_free_path_along_best_axis_1e-16_ohm_m2": 10.9, "resistivity_times_mean_free_path_along_worst_axis_1e-16_ohm_m2": 30.9}, "structure": {"cell": {"a": 4.373, "c": 10.387}, "sites": [["Sr", "2g", 0, 0.5, 0.2471], ["Rh", "1a", 0, 0, 0], ["Zn", "1b", 0.5, 0.5, 0], ["Zn", "2g", 0, 0.5, 0.6343], ["Ge", "1c", 0.5, 0.5, 0.5], ["Ge", "1d", 0, 0, 0.5], ["Ge", "2g", 0, 0.5, 0.8784]], "relaxed_in": "r²SCAN", "starting_structure": "a calculated one from the Alexandria database"}, "ground_state": {"method": "r²SCAN", "program": "dft", "energy_above_hull_meV_per_atom": 82, "magnetic_order": "none"}, "notes_on_the_results": {"notes": ["The plasma frequency is 5.89 eV in the ab plane and 3.08 along c, with a root mean square of 5.12. On their own k-mesh, these sums have 0.43 states per eV and atom at the Fermi level.", "The resistivity times λ is 10.9 × 10⁻¹⁶ Ω m² in the ab plane and 30.9 along c, with a harmonic mean of 13.9."]}, "run_times": {"this_property": ["r²SCAN single point with band energies (10 atoms, 256 k-points, bands at 50 k-points): 38 s on 4 vCPUs (Intel Xeon).", "r²SCAN single point with band energies, 8 runs (10 atoms, 256 k-points): from 14 s (bands at 252 k-points) to 67 s (bands at 1,650 k-points) on 16 vCPUs, summing to 4.1 min.", "BoltzTraP2, band interpolation and Boltzmann transport, 5 runs (10 atoms): from 3 s (4 bands, 50 irreducible k-points) to 16 s (5 bands, 1,650 irreducible k-points) on 4 vCPUs (AMD EPYC), summing to 33 s.", "Together these used 70 vCPU-minutes."]}}